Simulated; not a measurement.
{"formula": "PtCrSnO6", "space_group": "P4_2nm", "property": "Mössbauer parameters", "of": {"nucleus": "119Sn"}, "method": {"name": "r²SCAN", "program": "dft", "known_error": "In our tests its isomer shifts missed 27 measured ones by 0.12 mm/s on average, and its splittings were typically a quarter off, and too large for tin(II)."}, "notes": ["The parameters are for atoms at rest. Velocities are for the γ ray of 23.87 keV. The splitting has the sign of eQVzz, for the excited level's tabulated quadrupole moment Q of −132 mb (Stone, IAEA, INDC(NDS)-0833, 2021).", "The hyperfine field rests on the calculated magnetic order, leaves out its orbital and dipolar parts, and isn't given as a value. At Sb in Pd₂MnSb it was 15% too large (Phys. Rev. C 13, OSTI 7362589).", "The isomer shift is against CaSnO₃ or SnO₂, from the density at the nucleus by a straight line that is fitted to the measured shifts of 27 sites. How well it ranks similar crystals hasn't been tested.", "Spin–orbit coupling is left out, which can move the gradients at and beside Pt and Sn. In our tests it moved some heavy elements' by next to nothing, and Bi's in Bi₂Se₃ by over half.", "The gradients are those of the magnetic state, whose order, uneven filling of the orbitals or slight distortion can give a site a gradient or an asymmetry that the structure's symmetry forbids.", "The remaining notes are on the crystal's structure and ground state.", "r²SCAN can choose the wrong magnetic order, or give one to a crystal that really has none."], "caution": "The crystal's structure or ground state is in some doubt; see the notes after the results.", "values": {"sites": {"Sn": {"isomer_shift_mm_per_s": 0.17, "quadrupole_splitting_mm_per_s": -0.58, "Vzz_1e21_V_per_m2": 6.72, "asymmetry": 0.46, "Vzz_axis": "at right angles to c", "contact_hyperfine_field_T": null}}}, "structure": {"cell": {"a": 4.569, "c": 9.321}, "sites": [["Pt", "2a", 0, 0, 0], ["Cr", "2a", 0, 0, 0.3354], ["Sn", "2a", 0, 0, 0.6662], ["O", "4c", 0.185, 0.185, 0.1726], ["O", "4c", 0.2026, 0.2026, 0.8363], ["O", "4c", 0.1931, 0.1931, 0.4937]], "relaxed_in": "r²SCAN", "starting_structure": "a calculated one from the Alexandria database"}, "ground_state": {"method": "r²SCAN", "program": "dft", "energy_above_hull_meV_per_atom": 46, "magnetic_order": "ferromagnetic"}, "notes_on_the_results": {"notes": ["At Sn the calculation gives a contact hyperfine field of +24.1 T, counted as positive along the crystal's net spin moment.", "By Löwdin's projections, Sn's valence shell holds 0.83 s and 1.45 p electrons, of which the p orbital along the axis of Vzz holds 0.47 electrons, and the two across it 0.49 each on average. These counts move charge from anions to cations, so they compare only between sites with like neighbours, and to about 0.03 electron. In our tests an imbalance of under 0.2 electron followed the gradient poorly. In a few test crystals an s electron was worth about +3.6 mm/s of shift, and a p electron −0.4.", "The remaining notes are on the crystal's structure and ground state.", "Without a U, the gap in r²SCAN of a compound with moments on an open d shell can be several times too narrow."]}, "run_times": {"this_property": ["r²SCAN single point with electric field gradients (18 atoms, 200 k-points, spin-polarised): 75 s on 4 vCPUs (AMD EPYC).", "r²SCAN single point (18 atoms, 200 k-points, spin-polarised): 1.9 min on 4 vCPUs (AMD EPYC).", "Together these used 13 vCPU-minutes."]}}